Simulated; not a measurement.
{"formula": "ZnGa", "space_group": "C2/m", "property": "plasma frequency and Fermi velocity", "method": {"name": "r²SCAN", "program": "The DFT code and BoltzTraP2 26.3.1", "known_error": "In our tests on 28 metals, its plasma frequencies missed the measured ones by 13% in the median and were mostly too high, most of all in the magnets Fe and FeSn, at 1.7 and 2.6 times the measured."}, "notes": ["BoltzTraP2 interpolated the bands from 7086 irreducible k-points. The sums over the Fermi surface are at 300 K, without spin–orbit coupling. The plasma frequency is Drude's, unscreened. All electrons are taken to have one mean free path λ, which isn't calculated. Correlations that make electrons heavier are left out."], "caution": "The crystal's structure or ground state is in some doubt; see the notes after the results.", "values": {"plasma_frequency_eV": 8.82, "rms_fermi_velocity_1e5_m_per_s": 13.4, "resistivity_times_mean_free_path_1e-16_ohm_m2": 9.03, "lowest_plasma_frequency_eV": 8.1, "highest_plasma_frequency_eV": 10.08, "resistivity_times_mean_free_path_along_best_axis_1e-16_ohm_m2": 7.19, "resistivity_times_mean_free_path_along_worst_axis_1e-16_ohm_m2": 10.7}, "structure": {"cell": {"a": 10.136, "b": 2.838, "c": 9.093, "beta": 92.7}, "sites": [["Zn", "4i", 0.1062, 0, 0.1279], ["Zn", "4i", 0.2747, 0, 0.3813], ["Ga", "4i", 0.369, 0, 0.1195], ["Ga", "4i", 0.4558, 0, 0.632]], "relaxed_in": "r²SCAN", "starting_structure": "a calculated one from the Alexandria database"}, "ground_state": {"method": "r²SCAN", "program": "dft", "energy_above_hull_meV_per_atom": 67, "magnetic_order": "none"}, "notes_on_the_results": {"notes": ["The plasma frequency is 10.08 eV at 21° from [101], 8.13 at 15° from [10−1] and 8.10 along b, with a root mean square of 8.82. On their own k-mesh, these sums have 0.27 states per eV and atom at the Fermi level.", "The resistivity times λ is 7.19 × 10⁻¹⁶ Ω m² at 21° from [101], 10.1 along b and 10.7 at 15° from [10−1], with a harmonic mean of 9.03.", "The remaining notes are on the crystal's structure and ground state.", "The crystal's relaxation moved far from the starting structure.", "The crystal's relaxation began in space group P-1 with 8 atoms in the primitive cell, and ended within 0.03 Å of the higher symmetry of space group C2/m.", "Another structure of this formula, one from Alexandria in space group Cmcm, lies 16 meV per atom below the crystal."]}, "run_times": {"this_property": ["r²SCAN single point with band energies, 13 runs (8 atoms, 392 k-points): from 8 s (bands at 837 k-points) to 22 s (bands at 320 k-points) on 16 vCPUs, summing to 3.5 min.", "BoltzTraP2, band interpolation and Boltzmann transport, 3 runs (8 atoms, 7 bands): from 11 s (313 irreducible k-points) to 27 s (2,306 irreducible k-points) on 4 vCPUs (Intel Xeon), summing to 52 s.", "BoltzTraP2, band interpolation and Boltzmann transport (8 atoms, 7 bands, 7,086 irreducible k-points): 2.1 min on 32 vCPUs (Intel Xeon).", "Together these used 2.1 vCPU-hours."]}}